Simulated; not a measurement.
{"formula": "Rb3Y3HfS8", "space_group": "R-3m", "property": "spin–orbit splittings at the band edges", "method": {"name": "r²SCAN with spin–orbit coupling", "program": "dft", "known_error": "In our tests on 11 semiconductors with no atom heavier than tellurium, r²SCAN's split-off energies were typically 5% under the measured ones (in Carrier and Wei, arXiv:cond-mat/0403409), while its gaps are usually too narrow, and its spin splittings have had only one test against measurement (Sakano et al., arXiv:1205.3005)."}, "notes": ["The bands, and so the gap, were made self-consistent with spin–orbit coupling, with no atom moved.", "The crystal has an inversion, which with time reversal keeps every level twofold, so no band's spins are split.", "The remaining notes are on the crystal's structure and ground state.", "The gap in r²SCAN+rVV10 is typically 20 to 30% too narrow, by our tests."], "structure": {"cell": {"a": 7.887, "c": 23.224}, "sites": [["Rb", "9d", 0.5, 0, 0.5], ["Y", "9e", 0.5, 0, 0], ["Hf", "3a", 0, 0, 0], ["S", "6c", 0, 0, 0.269], ["S", "18h", 0.1572, 0.8428, 0.0618]], "relaxed_in": "r²SCAN+rVV10", "starting_structure": "a calculated one from the Alexandria database"}, "values": {"r²SCAN_gap_without_the_coupling_eV": 2.34, "r²SCAN_gap_with_the_coupling_eV": 2.29, "valence_top_at": "Γ", "conduction_bottom_at": "Γ", "valence_spin_splitting_meV": 0, "valence_spin_splitting_coefficient_α_eV_Å": 0, "conduction_spin_splitting_meV": 0, "conduction_spin_splitting_coefficient_α_eV_Å": 0}, "ground_state": {"method": "r²SCAN+rVV10", "program": "dft", "energy_above_hull_meV_per_atom": 3, "magnetic_order": "none"}, "notes_on_the_results": {"notes": ["Without the coupling, neither edge is a threefold level that lies clear of the other bands, so no split-off energy is given."]}, "run_times": {"this_property": ["r²SCAN single point, 2 runs (15 atoms): 10 s (25 k-points) and 17 s (100 k-points) on 4 vCPUs (Intel Xeon).", "r²SCAN single point with band energies (15 atoms, 25 k-points, bands at 38 k-points): 7 s on 16 vCPUs (Intel Xeon).", "r²SCAN single point with band energies (15 atoms, 25 k-points, bands at 3 k-points): 6 s on 4 vCPUs (AMD EPYC).", "r²SCAN+SOC single point with band energies (15 atoms, 25 k-points, with a search for the band edges over many further k-points): 8 s on 16 vCPUs (AMD EPYC).", "Together these used 6.2 vCPU-minutes."]}}